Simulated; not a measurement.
{"formula": "LiAg3Ir2O6", "space_group": "C2/m", "property": "a calculation that gave no result", "of": {"calculation": "magnetocrystalline anisotropy", "settings": {"functional": "r2SCAN", "self-consistent": false}}, "method": {"name": "magnetocrystalline anisotropy, for the crystal as relaxed in r²SCAN", "program": "dft"}, "notes": ["The remaining notes are on the crystal's structure and ground state.", "Without a U, r²SCAN can turn an insulating oxide or halide with moments into a metal.", "The magnetic orders were compared without spin–orbit coupling, which is strong on Ir, and can change which is lowest.", "r²SCAN can give a metal moments that are too large, or that the real one lacks, and can choose the wrong order."], "structure": {"cell": {"a": 5.301, "b": 9.117, "c": 6.527, "beta": 105.65}, "sites": [["Li", "2a", 0, 0, 0], ["Ag", "2d", 0, 0.5, 0.5], ["Ag", "4h", 0, 0.171, 0.5], ["Ir", "4g", 0, 0.3331, 0], ["O", "4i", 0.4079, 0, 0.1655], ["O", "8j", 0.1228, 0.1769, 0.835]], "relaxed_in": "r²SCAN", "starting_structure": "a measured one from the Crystallography Open Database"}, "ground_state": {"method": "r²SCAN", "program": "dft", "energy_above_hull_meV_per_atom": 24, "magnetic_order": "ferromagnetic"}, "notes_on_the_results": {"notes": ["The anisotropy is not settled, since the spins' response to spin–orbit coupling could not be solved."]}, "run_times": {"this_calculation": ["r²SCAN single point with force-theorem magnetic anisotropy, stopped by an error (12 atoms, 245 k-points, spin-polarised): 36 s on 16 vCPUs (AMD EPYC)."]}}